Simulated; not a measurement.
{"formula": "ZrPtAl", "space_group": "P-62m", "property": "orbital make-up of the electronic states", "method": {"name": "r²SCAN, with Löwdin's projections of the states", "program": "our DFT code", "known_error": "In our tests on 61 crystals, our DFT code and VASP agreed within 0.05 eV on a centre and 1 point on a share nine times in ten, but another choice of orbitals often changes a share by 10 to 60% of itself, and typically moves a centre by 0.1 eV, or by 0.3 for an early metal's d and 0.7 for a metal's p."}, "notes": ["Our DFT code projects the states on free atoms' orbitals, made orthogonal by Löwdin's method, and our own script averages over energy, so counts and shares are approximate.", "A shell's centre is the mean energy of the middle 80% of its filled states, over all its element's atoms, and its marks are the means around their 10% and 90% points. Its count includes its share of the bonds, so a formally empty shell has one too.", "Energies are from the Fermi level, and states are counted down to −12 eV, or −17 for Zr 4d and Al 3p. A shell may have gaps between its marks, so its centre is a mean and needn't be a level. Weight in a distant band can pull a mark far out, and the centre too.", "Densities of states are of both spins, and are converged to about 5%, except beside narrow peaks and in dips. Those at the Fermi level are averaged over about 0.1 eV, so beside a steep edge they take in its tail.", "The rest of the states lies in shells that aren't named, such as most elements' outer s, or in no orbital, as between the atoms. Most metals' empty p shells aren't projected on, so their neighbours' counts and shares take in part of that weight.", "These states are calculated without spin–orbit coupling, which would split Pt 5d."], "structure": {"cell": {"a": 6.799, "c": 3.986}, "sites": [["Zr", "3f", 0.4145, 0, 0], ["Pt", "1a", 0, 0, 0], ["Pt", "2d", "1/3", "2/3", 0.5], ["Al", "3g", 0.7523, 0, 0.5]], "relaxed_in": "r²SCAN", "starting_structure": "a calculated one from the Materials Project"}, "values": {"filled_shells": {"Zr 4d": {"electrons_per_atom": 3.0, "centre_eV": -2.45, "lower_mark_eV": -5.6, "upper_mark_eV": -0.2}, "Pt 5d": {"electrons_per_atom": 8.9, "centre_eV": -4.21, "lower_mark_eV": -5.4, "upper_mark_eV": -2.7}, "Al 3p": {"electrons_per_atom": 2.4, "centre_eV": -3.24, "lower_mark_eV": -6.7, "upper_mark_eV": -0.4}}, "states_at_the_fermi_level_per_eV_per_atom": 0.65, "mean_states_per_eV_per_atom_in_ranges_from_the_fermi_level": {"−1.5 to 0 eV": 0.66, "−0.3 to 0 eV": 0.78, "0 to 0.3 eV": 0.41, "0 to 1.5 eV": 0.55}, "shares_at_the_fermi_level_percent": {"Zr 4d": 53, "Al 3p": 21, "Pt 5d": 13, "the rest": 14}, "states_at_the_fermi_level_per_eV_per_atom_of_its_element": {"Zr 4d": 1.03, "Pt 5d": 0.24, "Al 3p": 0.41}}, "ground_state": {"method": "r²SCAN", "program": "our DFT code", "energy_above_hull_meV_per_atom": 0, "magnetic_order": "none"}, "notes_on_the_results": {"notes": ["Within 1.5 eV of the Fermi level the density of states, per eV and atom and averaged over about 0.1 eV, is highest (1.45) at +1.25 eV. It stays above half of that from +1.07 to +1.43 eV. Within 1.5 eV of the Fermi level it is lowest (0.11) at +0.85 eV."]}, "run_times": {"this_property": ["Our DFT code, r²SCAN single point with density of states (9 atoms, 324 k-points, 2,057-point k-mesh for the density of states): 94 s on 4 vCPUs (AMD EPYC)."]}}